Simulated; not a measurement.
{"formula": "SrNiRuO6", "space_group": "C2", "property": "band gap", "method": {"name": "HSE06, without phonons or spin–orbit coupling", "program": "dft", "known_error": "In our one test on a magnet of a 4d or 5d metal HSE06's gap was about 2 eV wider than the measured one, and in 44 magnetic insulators of 3d metals it missed by 0.7 eV on average."}, "notes": ["The least direct gap is taken within one spin.", "If this gap lies between the filled and the empty d levels of Ni, HSE06 may overstate it, since in pyrite it sets such levels over 1 eV farther apart than GW does (Zhang and Jiang, 2021, Front. Chem. 9, 747972).", "HSE06's band edges were sought on its k-mesh, at points where the ground state's bands lie at or near their edges, and where its own levels pointed to a narrower gap. So a place that symmetry doesn't fix is usually taken from those bands, and is only rough.", "An atomic sphere holds only a third to three quarters of a 4d or 5d ion's spin.", "Coordinates of k are in the reciprocal axes of the conventional cell.", "The remaining notes are on the crystal's structure and ground state.", "r²SCAN+U can choose the wrong magnetic order, or give one to a crystal that really has none."], "caution": "Some of these results are doubtful; see the notes after them.", "values": {"band_gap_eV": 1.4, "gap_type": "indirect", "valence_top_at": "near k = (0.38, 0.08, −0.1)", "conduction_bottom_at": "Γ", "least_direct_gap_eV": 1.44, "least_direct_gap_at": "near k = (0.36, 0, −0.17)", "sizes_of_the_largest_moments_within_atomic_spheres_μB": {"Ru": 1.0, "O": 0.16}}, "structure": {"cell": {"a": 4.941, "b": 8.76, "c": 5.373, "beta": 91.28}, "sites": [["Sr", "2a", 0, 0, 0], ["Ni", "2b", 0, 0.3349, 0.5], ["Ru", "2b", 0, 0.6626, 0.5], ["O", "4c", 0.1197, 0.4965, 0.3062], ["O", "4c", 0.1898, 0.8134, 0.3028], ["O", "4c", 0.1877, 0.1983, 0.3045]], "relaxed_in": "r²SCAN+U (U = 2.4 eV on Ni)", "starting_structure": "a calculated one from the Alexandria database"}, "ground_state": {"method": "r²SCAN+U", "program": "dft", "energy_above_hull_meV_per_atom": 74, "band_gap_eV": 0.2, "magnetic_order": "ferromagnetic", "kind_of_order_is_decided_in_this_method": false}, "notes_on_the_results": {"notes": ["Both edges belong to the majority spin.", "HSE06 can hold up moments and open a false gap in a compound of a 4d or 5d metal that is really a metal, as many ruthenates and molybdates are.", "The remaining notes are on the crystal's structure and ground state.", "The magnetic order is undecided, since the lowest states are too close to rank with confidence.", "The ground state leaves out spin–orbit coupling, which is strong on Ru, and can change or remove the moments, and with them the order and any gap."]}, "run_times": {"this_property": ["HSE06 single point with band energies, 2 runs (9 atoms, 80 k-points, spin-polarised): 42 s (bands at 10 k-points) and 60 s (bands at 14 k-points) on 16 vCPUs (AMD EPYC)."]}}